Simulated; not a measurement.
{"formula": "CsNaBaBr4", "space_group": "P2_1/m", "property": "electric field gradients and quadrupole couplings", "method": {"name": "r²SCAN+rVV10", "program": "dft", "known_error": "In our tests on 74 crystals, 83 quadrupole couplings of various elements lay typically 10% from the measured ones, and within 25% four times in five, though small ones can be far off."}, "notes": ["The gradients are for atoms at rest. Vzz is the tensor's principal value of largest size. A coupling is the size of eQVzz/h, for the isotope's tabulated quadrupole moment Q (Stone, IAEA, INDC(NDS)-0833, 2021). A site's number counts its element's sites in the structure's order.", "The remaining notes are on the crystal's structure and ground state.", "The gap of a halide in r²SCAN+rVV10 is typically 25 to 35% too narrow, by our tests."], "caution": "Some of these results are doubtful; see the notes after them.", "structure": {"cell": {"a": 7.723, "b": 7.421, "c": 9.852, "beta": 109.61}, "sites": [["Cs", "2e", 0.2511, 0.25, 0.4432], ["Na", "2e", 0.7305, 0.25, 0.8074], ["Ba", "2e", 0.2702, 0.25, 0.9433], ["Br", "2e", 0.9364, 0.25, 0.6343], ["Br", "2e", 0.9498, 0.25, 0.0889], ["Br", "4f", 0.4738, 0.5116, 0.7802]], "relaxed_in": "r²SCAN+rVV10", "starting_structure": "a calculated one from the Alexandria database"}, "values": {"sites": {"Cs": {"Vzz_1e21_V_per_m2": -4.51, "asymmetry": 0.09, "isotope": "133Cs", "quadrupole_coupling_size_MHz": 0.374, "highest_NQR_line_MHz": 0.08}, "Na": {"Vzz_1e21_V_per_m2": -0.68, "asymmetry": 0.43, "isotope": "23Na", "quadrupole_coupling_size_MHz": 1.71, "highest_NQR_line_MHz": 0.881}, "Ba": {"Vzz_1e21_V_per_m2": 6.81, "asymmetry": 0.78, "isotope": "137Ba", "quadrupole_coupling_size_MHz": 38.8, "highest_NQR_line_MHz": 21.3}, "Br1": {"Vzz_1e21_V_per_m2": -2.31, "asymmetry": 0.17, "Vzz_axis": "along b", "isotope": "79Br", "quadrupole_coupling_size_MHz": 17.2, "highest_NQR_line_MHz": 8.66}, "Br2": {"Vzz_1e21_V_per_m2": 1.21, "asymmetry": 0.8, "Vzz_axis": "along b", "isotope": "79Br", "quadrupole_coupling_size_MHz": 9.04, "highest_NQR_line_MHz": 4.98}, "Br3": {"Vzz_1e21_V_per_m2": -6.58, "asymmetry": 0.2, "Vzz_axis": "at 25° to its shortest bond (to Na)", "isotope": "79Br", "quadrupole_coupling_size_MHz": 49.1, "highest_NQR_line_MHz": 24.7}}}, "ground_state": {"method": "r²SCAN+rVV10", "program": "dft", "energy_above_hull_meV_per_atom": 103, "magnetic_order": "none"}, "notes_on_the_results": {"notes": ["By Löwdin's projections, Br1's p orbital along the axis of Vzz holds 1.87 electrons, and the two across it 1.84 each on average; Br2's p orbital along the axis of Vzz holds 1.86 electrons, and the two across it 1.84 each on average; Br3's p orbital along the axis of Vzz holds 1.87 electrons, and the two across it 1.82 each on average. These counts move charge from anions to cations, so they compare only between sites with like neighbours, and to about 0.03 electron. In our tests an imbalance of under 0.2 electron followed the gradient poorly.", "Where the asymmetry is near 1, Vzz's sign and axis say little."]}, "run_times": {"this_property": ["r²SCAN+rVV10 single point with electric field gradients (14 atoms, 72 k-points): 24 s on 16 vCPUs (Intel Xeon).", "r²SCAN+rVV10 single point (14 atoms, 72 k-points): 17 s on 16 vCPUs (Intel Xeon).", "Together these used 11 vCPU-minutes."]}}